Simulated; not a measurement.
{"formula": "Rh4InGa3", "space_group": "I4/mmm", "property": "Bader charges", "method": {"name": "r²SCAN, with Bader's analysis of the density", "program": "our DFT code", "known_error": "In our tests on over 100 crystals, our DFT code's and VASP's mean charges of an element differed by 0.01 e in the median, and by about 0.3 e at most, in perchlorates, where our DFT code's match a calculation with all the electrons."}, "notes": ["Sites are numbered by element in the order of the structure's list, and are given only where an element's atoms differ by 0.05 e or more.", "A Bader charge is not an oxidation state: in a salt it's usually smaller, and in an alloy it also counts how the atoms share the space.", "Our own script averages the atoms' charges, and gives any maximum of the density on a bond between two like atoms of a non-metal or metalloid to those atoms.", "Electrons between the atoms, as in an electride, count as an atom's unless the density has a maximum there."], "structure": {"cell": {"a": 4.231, "c": 12.787}, "sites": [["Rh", "8g", 0, 0.5, 0.1322], ["In", "2a", 0, 0, 0], ["Ga", "2b", 0, 0, 0.5], ["Ga", "4e", 0, 0, 0.2506]], "relaxed_in": "r²SCAN", "starting_structure": "a calculated one from the Alexandria database"}, "values": {"mean_charges_e": {"Rh": -0.67, "In": 0.76, "Ga": 0.63}, "charges_of_unlike_sites_e": {"Ga1": 0.55, "Ga2": 0.68}, "mean_basin_volumes_Å3": {"Rh": 16.7, "In": 13.8, "Ga": 11.3}}, "ground_state": {"method": "r²SCAN", "program": "our DFT code", "energy_above_hull_meV_per_atom": 45, "magnetic_order": "none"}, "run_times": {"this_property": ["Our DFT code, r²SCAN single point with Bader charges (8 atoms, 800 k-points): 23 s on 4 vCPUs (AMD EPYC)."]}}